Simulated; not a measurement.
{"formula": "Rb4PbPa3O12", "space_group": "Im-3m", "property": "relaxed structure and formation energy", "method": {"name": "r²SCAN", "program": "dft", "known_error": "On compounds of Pa to Cm in our tests, with or without rVV10, it missed over 50 measured formation enthalpies by 0.07 to 0.08 eV per atom and 147 volumes by 2.2% on average. Its competing phases and elements may have used any of our builds. Put on one zero, their energies agreed within 0.13 meV per atom in nine of ten, but about one magnetic run in fifty ended in another state."}, "notes": ["A learned potential took the relaxation's first steps, and DFT finished it. No distortion of lower symmetry was looked for, except any that an order of spins or orbitals brings, so the crystal may be unstable against one.", "The values with spin–orbit coupling rest on a further run, with no atom moved and the spins started along c. All the others leave it out. With Pa to Cm we haven't tested the coupling's effect on the formation energy against measurement, and it can differ much between functionals and between programs.", "The hull is built from a list of measured and predicted phases of these elements, in the same method. Most of those were relaxed by a learned potential and then loosely by DFT, which in a few left the potential's cell as it was.", "In our tests the cohesive energies of Th to Cm missed by up to 1 eV per atom.", "Without spin–orbit coupling, which lowers free atoms of Tl, Pb, Bi and Po, the cohesive energy is too high.", "The states at the Fermi level are averaged over about 0.1 eV.", "A label such as O1 counts that element's sites, in the structure's order.", "The formation energy is relative to bcc Rb, fcc Pb, tetragonal Pa and O₂ molecules.", "Our list of phases has no other structure of this formula, so none was compared.", "Few compounds of Pa have been made, so a missing competing phase is likelier than usual.", "Protactinium has no stable isotope, so this crystal is radioactive.", "Without a U, r²SCAN can turn an insulating oxide or halide with moments into a metal.", "r²SCAN can give a metal moments that are too large, or that the real one lacks, and can choose the wrong order."], "caution": "Some of these results are doubtful; see the notes after them.", "structure": {"cell": {"a": 8.708}, "sites": [["Rb", "8c", 0.25, 0.25, 0.25], ["Pb", "2a", 0, 0, 0], ["Pa", "6b", 0, 0.5, 0.5], ["O", "12d", 0.25, 0, 0.5], ["O", "12e", 0.2549, 0, 0]], "relaxed_in": "r²SCAN", "before_relaxation": {"source": "a calculated one from the Alexandria database", "space_group": "Im-3m", "cell": {"a": 8.797}, "sites": [["Rb", "8c", 0.25, 0.25, 0.25], ["Pb", "2a", 0, 0, 0], ["Pa", "6b", 0, 0.5, 0.5], ["O", "12d", 0.25, 0, 0.5], ["O", "12e", 0.2567, 0, 0]]}}, "values": {"formation_energy_eV_per_atom": -2.758, "energy_above_hull_meV_per_atom": 52, "cohesive_energy_eV_per_atom": 5.71, "band_gap_eV": 0.0, "states_at_fermi_level_per_eV_per_atom": 0.51, "unenhanced_sommerfeld_coefficient_mJ_per_K2_per_mol_of_atoms": 1.2, "density_g_per_cm3": 7.21, "volume_Å3_per_atom": 16.51, "magnetic_order": "ferromagnetic", "kind_of_order_is_decided_in_this_method": false, "net_moment_μB_per_formula_unit": 0.99, "formation_energy_with_spin_orbit_eV_per_atom": -2.776, "band_gap_with_spin_orbit_eV": 0.0, "dimensions_of_bonding": 3, "is_polar": false, "nearest_neighbours_Å": {"Pa–O": 2.13, "Pb–O": 2.22, "Rb–O": 3.08}, "neighbours": {"Rb": "12 O at 3.08 Å [RbO₁₂ cuboctahedron]", "Pb": "6 O at 2.22 Å [PbO₆ octahedron]", "Pa": "6 O (2 at 2.13 and 4 at 2.18 Å) [PaO₆ octahedron]", "O1": "2 Pa at 2.18 Å (180° apart) and 4 Rb at 3.08 Å", "O2": "1 Pa at 2.13 Å, 1 Pb at 2.22 Å and 4 Rb at 3.08 Å"}, "shortest_distances_of_other_pairs_Å": {"Rb–Pb": 3.77, "Rb–Pa": 3.77}, "lowest_mixture_of_other_formulas": [{"formula": "RbPaO3", "space_group": "Pm-3m", "share_of_atoms": 0.75, "formation_energy_eV_per_atom": -3.357, "structure_is_from": "the Materials Project"}, {"formula": "Rb2Pb3O7", "space_group": "Pnma", "share_of_atoms": 0.2, "formation_energy_eV_per_atom": -1.226, "structure_is_by_analogy": true}, {"formula": "RbO2", "space_group": "Immm", "share_of_atoms": 0.05, "formation_energy_eV_per_atom": -0.936, "structure_is_by_analogy": true}], "energy_above_that_mixture_meV_per_atom": 52}, "notes_on_the_results": {"notes": ["Through its 6 O, Pb shares corners with 6 Pa. Through its 6 O, Pa shares corners with 2 Pb and 4 Pa (Pa–O–Pa 180°). That count leaves out Rb.", "The magnetic order is undecided, since the lowest states are too close to rank with confidence.", "Its Fermi level lies about 0.2 eV below a gap of about 2.2 eV, with 1 hole between them for every 20 atoms. A functional without exact exchange, or a high symmetry, can spread out a carrier that the real crystal traps.", "Its states at the Fermi level have no value with spin–orbit coupling, since the ground state and the further runs with it and without it don't all have the same net moment, which may or may not be the coupling's doing.", "The moments vanish in a run with spin–orbit coupling, so the magnetic order that is given may exist only without it."]}, "run_times": {"relaxation_and_ground_state": ["The learned potential PET-MAD, first guess at the structure, which DFT may not use (20 atoms): 10 s on 4 vCPUs (AMD EPYC).", "r²SCAN single point, 9 runs (20 atoms): from 7 s (4×4×4 k-mesh, light settings) to 24 s (4×4×4 k-mesh, spin-polarised, light settings) on 4 vCPUs, summing to 2.5 min.", "r²SCAN single point, 3 runs (spin-polarised): from 19 s (20 atoms, 4×4×4 k-mesh, light settings) to 26 s (40 atoms, 32 k-points, light settings) on 16 vCPUs (Intel Xeon), summing to 67 s.", "r²SCAN relaxation (20 atoms, 5×5×5 k-mesh, spin-polarised, 5 steps): 18 s on 16 vCPUs (Intel Xeon).", "r²SCAN single point with band energies, 2 runs (20 atoms, 7×7×7 k-mesh, spin-polarised): 16 s (bands at 16 k-points) and 36 s (bands at 47 k-points) on 16 vCPUs.", "r²SCAN single point with density of states (20 atoms, 4×4×4 k-mesh, 8×8×8 k-mesh for the density of states, spin-polarised): 17 s on 16 vCPUs (Intel Xeon).", "r²SCAN+SOC single point with density of states (20 atoms, 4×4×4 k-mesh, 8×8×8 k-mesh for the density of states): 38 s on 16 vCPUs (AMD EPYC).", "Together these used 62 vCPU-minutes."]}}